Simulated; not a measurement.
{"formula": "Cu2Al5", "space_group": "C2/c", "property": "electric field gradients and quadrupole couplings", "method": {"name": "r²SCAN", "program": "dft", "known_error": "In our tests on 74 crystals, 83 quadrupole couplings of various elements lay typically 10% from the measured ones, and within 25% four times in five, though small ones can be far off."}, "notes": ["The gradients are for atoms at rest. Vzz is the tensor's principal value of largest size. A coupling is the size of eQVzz/h, for the isotope's tabulated quadrupole moment Q (Stone, IAEA, INDC(NDS)-0833, 2021). A site's number counts its element's sites in the structure's order."], "caution": "Some of these results are doubtful; see the notes after them.", "structure": {"cell": {"a": 12.814, "b": 5.163, "c": 6.563, "beta": 101.44}, "sites": [["Cu", "8f", 0.1082, 0.2118, 0.0841], ["Al", "4e", 0, 0.8825, 0.25], ["Al", "8f", 0.09, 0.3454, 0.4415], ["Al", "8f", 0.2204, 0.0826, 0.8201]], "relaxed_in": "r²SCAN", "starting_structure": "a calculated one from the Alexandria database"}, "values": {"sites": {"Cu": {"Vzz_1e21_V_per_m2": 1.19, "asymmetry": 0.76, "Vzz_axis": "at 69° to its shortest bond (to Al)", "isotope": "63Cu", "quadrupole_coupling_size_MHz": 6.31, "highest_NQR_line_MHz": 3.44}, "Al1": {"Vzz_1e21_V_per_m2": -2.09, "asymmetry": 0.56, "isotope": "27Al", "quadrupole_coupling_size_MHz": 7.41, "highest_NQR_line_MHz": 2.11}, "Al2": {"Vzz_1e21_V_per_m2": 1.61, "asymmetry": 0.83, "isotope": "27Al", "quadrupole_coupling_size_MHz": 5.71, "highest_NQR_line_MHz": 1.55}, "Al3": {"Vzz_1e21_V_per_m2": -2.27, "asymmetry": 0.77, "isotope": "27Al", "quadrupole_coupling_size_MHz": 8.04, "highest_NQR_line_MHz": 2.21}}}, "ground_state": {"method": "r²SCAN", "program": "dft", "energy_above_hull_meV_per_atom": 118, "magnetic_order": "none"}, "notes_on_the_results": {"notes": ["At Cu, a coarser mesh of k-points changes the gradient by 13%.", "By Löwdin's projections, Cu's d orbitals hold 9.67 electrons, and dxy + dx²−y² − (dxz + dyz)/2 − dz² is −0.02, with z along the axis of Vzz. These counts move charge from anions to cations, so they compare only between sites with like neighbours, and to about 0.03 electron. A positive imbalance makes Vzz more positive, but uneven p orbitals, which aren't counted, often outweigh it.", "At Al1, Al2 and Al3, a coarser mesh of k-points may change the gradient by up to a quarter, or by 0.04 × 10²¹ V/m² where it is small.", "Where the asymmetry is near 1, Vzz's sign and axis say little."]}, "run_times": {"this_property": ["r²SCAN single point with electric field gradients, 2 runs (14 atoms): 14 s (960 k-points) and 14 s (480 k-points) on 16 vCPUs.", "r²SCAN single point (14 atoms, 480 k-points): 10 s on 16 vCPUs (AMD EPYC).", "Together these used 10 vCPU-minutes."]}}